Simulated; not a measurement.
{"formula": "NbFe4Ga", "space_group": "F-43m", "property": "Bader charges", "method": {"name": "r²SCAN, with Bader's analysis of the density", "program": "our DFT code", "known_error": "In our tests on over 100 crystals, our DFT code's and VASP's mean charges of an element differed by 0.01 e in the median, and by about 0.3 e at most, in perchlorates, where our DFT code's match a calculation with all the electrons."}, "notes": ["A Bader charge is not an oxidation state: in a salt it's usually smaller, and in an alloy it also counts how the atoms share the space.", "Our own script averages the atoms' charges, and gives any maximum of the density on a bond between two like atoms of a non-metal or metalloid to those atoms.", "Electrons between the atoms, as in an electride, count as an atom's unless the density has a maximum there.", "The remaining notes are on the crystal's structure and ground state.", "r²SCAN puts the magnetic metals Cr, Fe and Co too low in energy beside many of their compounds, so one that has been made can seem unstable, most of all where that element is among its competing phases.", "r²SCAN can give a metal moments that are too large, or that the real one lacks, and can choose the wrong order."], "values": {"mean_charges_e": {"Nb": 0.98, "Fe": -0.24, "Ga": 0.0}, "mean_basin_volumes_Å3": {"Nb": 14.6, "Fe": 12.3, "Ga": 14.5}}, "structure": {"cell": {"a": 6.795}, "sites": [["Nb", "4a", 0, 0, 0], ["Fe", "16e", 0.6245, 0.6245, 0.6245], ["Ga", "4c", 0.25, 0.25, 0.25]], "relaxed_in": "r²SCAN", "starting_structure": "a calculated one from the Alexandria database"}, "ground_state": {"method": "r²SCAN", "program": "our DFT code", "energy_above_hull_meV_per_atom": 98, "magnetic_order": "ferrimagnetic"}, "run_times": {"this_property": ["Our DFT code, r²SCAN single point with Bader charges (6 atoms, 10×10×10 k-mesh, spin-polarised): 40 s on 4 vCPUs (AMD EPYC)."]}}